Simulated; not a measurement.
{"formula": "NaSbS2", "space_group": "C2/c", "property": "the gap in a hybrid made for molecules, with unscreened exchange at long range", "method": {"name": "a long-range corrected hybrid, starting from the crystal as relaxed in r²SCAN", "program": "dft", "settings": {"hybrid": "CAM-B3LYP"}, "run_in": "CAM-B3LYP", "as_run": ["The DFT code calculated the crystal as relaxed in r²SCAN, with no atom moved, in CAM-B3LYP, which has 19% exact exchange at short range and 65% at long range, with parameters fitted to molecules."], "in_general": "CAM-B3LYP (Yanai et al., 2004) and LC-ωPBE (Vydrov and Scuseria, 2006) lack a crystal's screening. Spin–orbit coupling and zero-point motion are left out. Allowing for those, in our tests CAM-B3LYP's gaps were 1 to 3 eV too wide in semiconductors and main-group oxides, and LC-ωPBE's 4 to 5, reaching 5 and 7 with partly filled d shells. CAM-B3LYP was within about 1 eV in alkali halides and alkaline-earth fluorides. The DFT code gives the levels and the moments. Our own scripts find the band edges, taking levels between the k-mesh's points from a like hybrid of shorter range.", "caveats": ["It was published in P-1, but has C2/c within 0.1 Å."]}, "notes": ["The DFT code calculated the crystal as relaxed in r²SCAN, with no atom moved, in CAM-B3LYP, which has 19% exact exchange at short range and 65% at long range, with parameters fitted to molecules."], "structure": {"cell": {"a": 8.285, "b": 8.328, "c": 6.863, "beta": 124.58}, "sites": [["Na", "4e", 0, 0.1343, 0.25], ["Sb", "4e", 0, 0.6015, 0.25], ["S", "8f", 0.2213, 0.4114, 0.2407]], "relaxed_in": "r²SCAN", "starting_structure": "a measured one from the Crystallography Open Database"}, "values": {"band_gap_by_CAM-B3LYP_in_eV": 4.13}, "notes_on_the_results": {"notes": ["Band gap (CAM-B3LYP): 4.13 eV, direct, at the zone-boundary point k = (0, 1, 0). The conduction bands are as low at a point near k = (0.95, 0, −0.56), to within 0.01 eV. r²SCAN's own gap is 1.20 eV, and its least direct gap is 1.25 eV. Here k is in the reciprocal axes of the conventional cell."]}, "run_times": {"this_calculation": ["CAM-B3LYP single point (8 atoms, 100 k-points): 1.7 min on 16 vCPUs (Intel Xeon).", "The DFT code, double-range-separated hybrid single point with band energies (8 atoms, 100 k-points, bands at 5 k-points): 2.6 min on 16 vCPUs (AMD EPYC).", "Together these used 69 vCPU-minutes."]}}